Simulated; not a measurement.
{"formula": "TlFe2S2", "space_group": "Cmcm", "property": "Bader charges", "method": {"name": "r²SCAN, with Bader's analysis of the density", "program": "our DFT code", "known_error": "In our tests on over 100 crystals, our DFT code's and VASP's mean charges of an element differed by 0.01 e in the median, and by about 0.3 e at most, in perchlorates, where our DFT code's match a calculation with all the electrons."}, "notes": ["A Bader charge is not an oxidation state: in a salt it's usually smaller, and in an alloy it also counts how the atoms share the space.", "Our own script averages the atoms' charges, and gives any maximum of the density on a bond between two like atoms of a non-metal or metalloid to those atoms.", "The values leave out spin–orbit coupling.", "The remaining notes are on the crystal's structure and ground state.", "In square sheets of Fe in tetrahedra, r²SCAN gives moments that are too large, and often a gap. Real crystals with such sheets are mostly metals, with smaller moments or, as in FeSe and LiFeAs, no magnetic order.", "r²SCAN can choose the wrong magnetic order, or give one to a crystal that really has none.", "r²SCAN puts the magnetic metals Cr, Fe and Co too low in energy beside many of their compounds, so this crystal's energy above the hull may be too high."], "caution": "The crystal's structure or ground state is in some doubt; see the notes after the results.", "values": {"mean_charges_e": {"Tl": 0.63, "Fe": 0.76, "S": -1.08}, "mean_basin_volumes_Å3": {"Tl": 27.7, "Fe": 11.9, "S": 23.4}}, "structure": {"cell": {"a": 5.352, "b": 13.773, "c": 5.327}, "sites": [["Tl", "4c", 0, 0.2444, 0.25], ["Fe", "8e", 0.2325, 0, 0], ["S", "4c", 0, 0.5935, 0.25], ["S", "4c", 0, 0.8894, 0.25]], "relaxed_in": "r²SCAN", "starting_structure": "a calculated one from the Materials Project"}, "ground_state": {"method": "r²SCAN", "program": "our DFT code", "energy_above_hull_meV_per_atom": 19, "magnetic_order": "antiferromagnetic", "kind_of_order_is_decided_in_this_method": false}, "notes_on_the_results": {"notes": ["The remaining notes are on the crystal's structure and ground state.", "The crystal's relaxation began in space group I4/mmm with 5 atoms in the primitive cell, and didn't keep that symmetry.", "The magnetic order is undecided, since the states that were compared may fill their orbitals differently.", "Against the structure on which the magnetic orders were first compared, the lowest one's relaxation strains the crystal by up to 2.0% and shifts atoms by up to 0.16 Å."]}, "run_times": {"this_property": ["Our DFT code, r²SCAN single point with Bader charges (20 atoms, 96 k-points, spin-polarised): 30 s on 16 vCPUs (AMD EPYC)."]}}